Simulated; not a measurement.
{"formula": "Cu2MgSiTe4", "space_group": "I-42m", "property": "point defect", "of": {"defect": "Si vacancy"}, "method": {"name": "r²SCAN+rVV10 supercell at one k-point, searched from several starting structures in PBEsol, corrected for its size, and set against HSE06's band edges", "program": "VASP 6.6.1, with our DFT code for the band edges and the permittivity, and pydefect 0.10.1 for the correction", "known_error": "This sort of defect wasn't checked systematically, but donors' levels deeper than 0.1 eV were 0.4 eV from measured ones on average, and anion vacancies' 0.6 eV; formation energies were 0.5 eV off for Schottky and Frenkel pairs, nearly all in halides, and a like calculation of neutral oxygen vacancies was 0.8 eV off."}, "notes": ["Charges from +2 to −4 were calculated, in a supercell of 48 atoms whose images lie 11.3 Å apart. There, at one mean-value k-point, away from Γ, VASP relaxed 42 defect structures with PBEsol, and then, with r²SCAN+rVV10, the best at each charge that the defect held. A relaxation stops, often at its first step in the second functional, once it is predicted to gain under 4 meV more in the first or 8 meV in the second, and that gain is counted. One that runs out of steps may have up to 50 meV left. The size correction (after Kumagai and Oba) uses a static permittivity of 10.5 to 11.1 by axis.", "Each charge's spin was chosen at a k-point that splits degenerate levels, and in PBEsol unless another came close there, so a higher one may be the true one.", "The remaining notes are on the crystal's structure and ground state.", "r²SCAN+rVV10 puts Cu's and Ag's filled d levels too high, so such a compound's gap is typically 0.6 to 1.1 eV too narrow, and can close.", "With spin–orbit coupling a gap in r²SCAN+rVV10 is usually too narrow, so it needn't be nearer the real one than the gap without."], "caution": "Some of these results are doubtful; see the notes after them.", "structure": {"cell": {"a": 6.11, "c": 11.741}, "sites": [["Cu", "4d", 0, 0.5, 0.25], ["Mg", "2a", 0, 0, 0], ["Si", "2b", 0, 0, 0.5], ["Te", "8i", 0.232, 0.232, 0.3667]], "relaxed_in": "r²SCAN+rVV10", "starting_structure": "a calculated one, made by putting other elements into a structure from the Materials Project or the Crystallography Open Database and relaxing it with the learned potential PET-OMat"}, "values": {"stable_charges": null, "transition_levels": null, "formation_energy_with_fermi_level_at_valence_band_top_eV": null, "formation_energy_with_fermi_level_in_mid_gap_eV": null}, "ground_state": {"method": "r²SCAN+rVV10", "program": "our DFT code", "energy_above_hull_meV_per_atom": 25, "magnetic_order": "none"}, "notes_on_the_results": {"notes": ["The band edges are HSE06's, by our DFT code, 1.6 eV apart. Aligned by the mean electrostatic potential, HSE06's valence-band top lies 0.45 eV below r²SCAN+rVV10's, and its conduction-band bottom 0.09 eV above r²SCAN+rVV10's, whose gap is 1.02 eV with the supercell's settings. These values leave out spin–orbit coupling, which narrows the ground state's gap by 0.15 eV. Unless it is said below, a deep level stays put while those edges move, so its depth changes by that edge's shift.", "The defect's levels aren't settled, since at a charge of +2 the whole cell rearranged. Started from the same rearrangement, the perfect supercell gains nothing that matters in PBEsol, so the rearrangement is the defect's own, and reaches too far for this cell.", "The study goes on without counting those runs of the defect, so none of the numbers below is settled. As the Fermi level rises through the gap, the defect's charge goes from 0 to −1, then −2, then −3. (0/−1) lies 0.17 eV above the valence-band top and 1.39 eV below the conduction-band bottom. (−1/−2) lies 0.59 eV above the valence-band top and 0.97 eV below the conduction-band bottom. (−2/−3) lies 1.45 eV above the valence-band top and 0.12 eV below the conduction-band bottom. At a charge of 0 and −1 the hole has a wide orbital made of the band's own states, so that hole's energy is counted from the valence-band top, and moves with it from r²SCAN to HSE06. But one of the defect's orbitals is on the border between those that move with their band edge and those that don't, which leaves its donor level, its acceptor level, its deepest level (between 0.14 and 0.62 eV from the nearer band edge) and its level (−1/−2) unsettled.", "At a charge of −3, with one unpaired electron and 33% of the atoms' spin on two Te, its 4 nearest Te (at first 2.54 Å away) move about 0.1 Å inwards. At a charge of −2, with two unpaired electrons and 37% of the atoms' spin on three Te, its 4 nearest Te (at first 2.54 Å away) move about 0.1 Å inwards. At a charge of −1, with one unpaired electron, its 4 nearest Te (at first 2.54 Å away) move about 0.15 Å inwards. At a charge of 0, its 4 nearest Te (at first 2.54 Å away) move about 0.15 Å inwards.", "Formation energy, not settled: 2.07 eV with the Fermi level in mid-gap (2.87 eV at the valence-band top and 0.39 eV at the conduction-band bottom), under the conditions of growth that favour the defect most, with a chemical potential, counted from the element at 0 K, of −0.02 eV for Si, in equilibrium with solid Cu₄Si from our own calculations, solid Si₂Te₃ from our own calculations and solid Cu₃SiTe₄ from Alexandria. These energies put the crystal 25 meV per atom above its competing phases of other formulas, which is within the functional's error, so it is taken as level with them, which narrows the chemical potentials' range or fixes them.", "At a charge of −1 the defect can capture an electron from the conduction-band bottom, which frees 0.97 eV. Its luminescence isn't settled, since its level (−1/−2) turns on whether one of its orbitals moves with a band edge, which is in doubt, so these numbers are only for information. The atoms then move, by 1.4 amu^½ Å in mass-weighted distance, and give 0.04 eV to phonons, so the emission peaks at 0.93 eV. They relax too little within the cell for the phonons' energy to be told from noise, but by a classical estimate the band is 0.11 eV wide at half its height at 300 K. As it came, that energy is 21 meV, for a Huang–Rhys factor of 2.0, which is only for information. The two states' parabolas cross 5.3 eV up, which is the classical barrier to capture without light. Any error in HSE06's gap passes into these energies.", "At a charge of +2 at least one starting structure didn't settle, or rearranged the whole cell, and is left out. At a charge of −2 or above, the vacancy's holes can bond the anions around it in many ways. So further starting structures brought those anions together, or moved one towards the empty site. The most promising new structures, if any, were also relaxed in r²SCAN+rVV10, and count where it finds them clearly lower. A still lower one isn't ruled out. That near the conduction-band bottom, and at so high a charge, (−2/−3) may not lie in the gap at all, given the error of the correction for the cell's size.", "These further numbers aren't settled. Another state at a charge of +2 isn't counted, since the whole cell rearranged. If it is counted, then by r²SCAN+rVV10's own states, at +2, +1, 0, −1, −2, −3 and −4, (+2/−1) lies 0.42 eV above the valence-band top. A carrier in a wide orbital is counted from its band edge there, and moves with it from r²SCAN to HSE06. The energy of so spread a hole depends on the cell. At its one k-point, the perfect crystal's highest filled level lies 0.12 eV below the valence-band top."]}, "run_times": {"this_property": ["Our DFT code, r²SCAN single point, 2 runs (8 atoms): 13 s (75 k-points) and 15 s (200 k-points) on 4 vCPUs (Intel Xeon).", "Our DFT code, r²SCAN single point with band energies, 3 runs (8 atoms): from 6 s (75 k-points, bands at 14 k-points) to 10 s (75 k-points, bands at 49 k-points) on 4 vCPUs, summing to 24 s.", "Our DFT code, HSE06 single point with band energies (8 atoms, 75 k-points, bands at 4 k-points): 74 s on 16 vCPUs (AMD EPYC).", "Our DFT code, r²SCAN DFPT Γ-point phonons, permittivity and Born charges with their ground state (8 atoms, 5×5×5 k-mesh, further k-points of its own for the field's response): 60 s on 16 vCPUs (AMD EPYC).", "pydefect, finite-size charge corrections, 43 runs: 2 to 3 s each on 4 vCPUs, summing to 98 s.", "Its runs, timed or not, include those on the perfect crystal, and any on an element, but not those behind its hull of competing phases."]}}